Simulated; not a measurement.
{"formula": "Sc5AgAl4", "space_group": "P4/mmm", "property": "relaxed structure and formation energy", "method": {"name": "r²SCAN", "program": "dft", "known_error": "On alloys and other crystals with few anions or none in our tests, it missed measured formation enthalpies by 0.05 eV per atom and volumes by 1.5% on average. Its competing phases and elements may have used any of our builds. Put on one zero, their energies agreed within 0.13 meV per atom in nine of ten, but about one magnetic run in fifty ended in another state."}, "notes": ["A learned potential took the relaxation's first steps, and DFT finished it. No distortion of lower symmetry was looked for, except any that an order of spins or orbitals brings, so the crystal may be unstable against one.", "The hull is built from a list of measured and predicted phases of these elements, in the same method. Most of those were relaxed by a learned potential and then loosely by DFT, which in a few left the potential's cell as it was.", "In our tests the cohesive energies of 22 transition metals missed by 0.4 eV per atom on average, and a compound carries its elements' errors in proportion.", "The states at the Fermi level are averaged over about 0.1 eV.", "A label such as Sc1 counts that element's sites, in the structure's order.", "The formation energy is relative to hcp Sc (ferromagnetic in r²SCAN, unlike the real metal; the moments lower that metal by about 40 meV per Sc atom), fcc Ag and fcc Al.", "Our list of phases has no other structure of this formula, so none was compared."], "values": {"formation_energy_eV_per_atom": -0.428, "energy_above_hull_meV_per_atom": 9, "cohesive_energy_eV_per_atom": 4.17, "band_gap_eV": 0.0, "states_at_fermi_level_per_eV_per_atom": 0.62, "unenhanced_sommerfeld_coefficient_mJ_per_K2_per_mol_of_atoms": 1.45, "density_g_per_cm3": 3.78, "volume_Å3_per_atom": 19.38, "magnetic_order": "none", "dimensions_of_bonding": 3, "is_polar": false, "nearest_neighbours_Å": {"Sc–Al": 2.91, "Sc–Ag": 2.95}, "neighbours": {"Sc1": "8 Al at 2.91 Å and 6 Sc (2 at 3.36 and 4 at 3.37 Å)", "Sc2": "8 Al (4 at 2.92 and 4 at 2.93 Å) and 6 Sc (1 at 3.36, 4 at 3.37 and 1 at 3.42 Å)", "Sc3": "4 Al at 2.94 Å, 4 Ag at 2.95 Å and 6 Sc (4 at 3.37, 1 at 3.42 and 1 at 3.48 Å)", "Ag": "8 Sc at 2.95 Å, 4 Ag at 3.37 Å and 2 Al at 3.45 Å", "Al1": "8 Sc (4 at 2.91 and 4 at 2.92 Å)", "Al2": "8 Sc (4 at 2.93 and 4 at 2.94 Å), 5 Al (4 at 3.37 and 1 at 3.39 Å) and 1 Ag at 3.45 Å"}, "shortest_distances_of_other_pairs_Å": {"Al–Al": 3.35}, "lowest_mixture_of_other_formulas": [{"formula": "ScAl", "space_group": "Pbam", "share_of_atoms": 0.7, "formation_energy_eV_per_atom": -0.479, "structure_is_from": "OQMD"}, {"formula": "Sc3Ag2Al", "space_group": "Cmmm", "share_of_atoms": 0.3, "formation_energy_eV_per_atom": -0.342, "structure_is_by_analogy": true}], "energy_above_that_mixture_meV_per_atom": 9}, "structure": {"cell": {"a": 3.373, "c": 17.031}, "sites": [["Sc", "1a", 0, 0, 0], ["Sc", "2g", 0, 0, 0.1973], ["Sc", "2g", 0, 0, 0.398], ["Ag", "1d", 0.5, 0.5, 0.5], ["Al", "2h", 0.5, 0.5, 0.0984], ["Al", "2h", 0.5, 0.5, 0.2973]], "relaxed_in": "r²SCAN", "before_relaxation": {"source": "a calculated one from the Alexandria database", "space_group": "P4/mmm", "cell": {"a": 3.363, "c": 17.256}, "sites": [["Sc", "1a", 0, 0, 0], ["Sc", "2g", 0, 0, 0.1967], ["Sc", "2g", 0, 0, 0.3966], ["Ag", "1d", 0.5, 0.5, 0.5], ["Al", "2h", 0.5, 0.5, 0.0981], ["Al", "2h", 0.5, 0.5, 0.2968]]}}, "notes_on_the_results": {"notes": ["The relaxed crystal is itself among the listed phases, one from Alexandria.", "No lower state came from starting with parallel or opposed spins. The first, coarse run had moments, which died in the relaxation."]}, "run_times": {"relaxation_and_ground_state": ["The learned potential PET-MAD, first guess at the structure, which DFT may not use (10 atoms): 12 s on 4 vCPUs (AMD EPYC).", "r²SCAN single point, 10 runs: from 10 s (10 atoms, 162 k-points, light settings) to 26 s (20 atoms, 81 k-points, spin-polarised, light settings) on 4 vCPUs (AMD EPYC), summing to 2.8 min.", "r²SCAN single point, 3 runs (20 atoms, spin-polarised, light settings): from 12 s (98 k-points) to 15 s (128 k-points) on 16 vCPUs (AMD EPYC), summing to 41 s.", "r²SCAN relaxation, 2 runs (10 atoms, 256 k-points, spin-polarised, 4 steps): 20 to 23 s each on 16 vCPUs (AMD EPYC).", "r²SCAN single point with band energies (10 atoms, 256 k-points, bands at 141 k-points): 9 s on 16 vCPUs (AMD EPYC).", "Together these used 37 vCPU-minutes."]}}